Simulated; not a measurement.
{"formula": "BiSiTe3", "space_group": "P-31m", "property": "pair of antisites", "of": {"defect": "Bi and Te on each other's sites", "charge": 0}, "method": {"name": "r²SCAN+rVV10 supercell, relaxed in a fixed cell", "program": "dft", "known_error": "It wasn't checked against measurement; in our tests larger cells changed it by up to 0.52 eV, and may change it by more where the two atoms aren't neighbours or leave their sites."}, "notes": ["Two nearby atoms of unlike elements, from among Bi, Si and Te, were exchanged in a supercell of 60 atoms that repeats every 12.6 Å, and all atoms were relaxed in the fixed cell.", "Only the neutral defect was calculated, though in a crystal with a gap a charged one may cost less.", "The values leave out spin–orbit coupling.", "The remaining notes are on the crystal's structure and ground state.", "The ground state's two gaps alone don't show whether spin–orbit coupling has inverted the bands.", "Without spin–orbit coupling, the gap in r²SCAN+rVV10 of a compound of Pb, Bi or Po can be far wider than the real one, as it is in PbTe and Bi₂Te₃.", "With spin–orbit coupling a gap in r²SCAN+rVV10 is usually too narrow, unless the bands are inverted, so it needn't be nearer the real one than the gap without."], "structure": {"cell": {"a": 7.294, "c": 7.306}, "sites": [["Bi", "2c", "1/3", "2/3", 0], ["Si", "2e", 0, 0, 0.1584], ["Te", "6k", 0.3265, 0, 0.2725]], "relaxed_in": "r²SCAN+rVV10", "starting_structure": "a calculated one, made by putting other elements into a structure from the Materials Project or the Crystallography Open Database and relaxing it with the learned potential PET-OMat"}, "values": {"energy_to_exchange_two_nearby_atoms_eV": 1.68}, "ground_state": {"method": "r²SCAN+rVV10", "program": "dft", "energy_above_hull_meV_per_atom": 0, "magnetic_order": "none"}, "notes_on_the_results": {"notes": ["The cheapest pair is Bi–Te (3.16 Å), whose exchange takes 1.68 eV.", "The mean distance to the atoms that were nearest to each site goes from 3.16 to 3.14 Å with Te on Bi's site (1 Bi and 5 Te, which end at 3.00 to 3.48 Å) and from 2.52 to 2.68 Å with Bi on Te's site (1 Si).", "The crystal's gap in r²SCAN+rVV10 is 0.95 eV, and the swap leaves no level deep in it, and no free electrons or holes.", "A learned potential (PET-OMat) gave DFT its first guesses, and found no other low minimum by pushing the atoms around this pair, leaving aside any in which it goes back. Also relaxed: Bi–Si (4.37 Å), 0.74 eV higher. A further pair was relaxed only with that potential, which puts Si–Te (2.52 Å) higher, though it can misrank them."]}, "run_times": {"this_property": ["The learned potential PET-OMat, relaxations of a supercell with an antisite pair (60 atoms, 3 defect positions): 43 s on 16 vCPUs (AMD EPYC).", "r²SCAN+rVV10 relaxation in a fixed cell, 2 runs (60 atoms, 9 k-points, 6 steps): 4.1 to 5.1 min each on 16 vCPUs (Intel Xeon).", "r²SCAN+rVV10 relaxation in a fixed cell (60 atoms, 9 k-points, 5 steps): 5 s on one H100 GPU.", "r²SCAN+rVV10 single point, 4 runs (60 atoms, 9 k-points): from 4 s to 6 s (spin-polarised) on one H100 GPU, summing to 20 s.", "r²SCAN+rVV10 single point (60 atoms, 9 k-points, spin-polarised): 3.1 min on 16 vCPUs (Intel Xeon).", "r²SCAN+rVV10 single point (10 atoms, 54 k-points): 14 s on 4 vCPUs (AMD EPYC 9R45).", "Together these used 3.5 vCPU-hours and 26 s of an H100.", "Its runs, timed or not, include those on the perfect crystal."]}}